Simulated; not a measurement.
{"formula": "Rb3HoTm2O6", "space_group": "C2/m", "property": "orbital make-up of the electronic states", "method": {"name": "r²SCAN, with Löwdin's projections of the states", "program": "our DFT code", "known_error": "In our tests on 61 crystals, our DFT code and VASP agreed within 0.05 eV on a centre and 1 point on a share nine times in ten, but another choice of orbitals often changes a share by 10 to 60% of itself, and typically moves a centre by 0.1 eV, or by 0.3 for an early metal's d and 0.7 for a metal's p."}, "notes": ["Our DFT code projects the states on free atoms' orbitals, made orthogonal by Löwdin's method, and our own script averages over energy, so counts and shares are approximate.", "A shell's centre is the mean energy of the middle 80% of its filled states, over all its element's atoms, and its marks are the means around their 10% and 90% points. Its count includes its share of the bonds, so a formally empty shell has one too.", "What a shell has below the lowest energy that is counted, as in the 2s bands of N, O and F, is left out, so its count can be short.", "Energies are from the valence-band top, and states are counted down to −12 eV, or −17 for Rb 4p. A shell may have gaps between its marks, so its centre is a mean and needn't be a level. Weight in a distant band can pull a mark far out, and the centre too.", "The shares of the highest filled and the lowest empty state are means over any states that are degenerate with them. Those within 0.3 eV can differ, since a flatter band nearby can outweigh that state.", "The d shells of Ho and Tm are wide enough to take in part of the neighbours' states, so their weight in the filled states can be too high.", "These states are calculated without spin–orbit coupling, which would split Rb 4p.", "The remaining notes are on the crystal's structure and ground state.", "Ho and Tm are calculated as trivalent, with their 4f electrons held in the core, so those moments and levels are left out. Their PAW files are pslibrary's, regenerated with an added f projector that was set by agreement with VASP.", "Tm's empty 4f level may really lie below the conduction band, and narrow the gap.", "The gap in r²SCAN is usually too narrow, unless a real 4f level lies inside it."], "caution": "Some of these results are doubtful; see the notes after them.", "structure": {"cell": {"a": 5.936, "b": 10.281, "c": 6.785, "beta": 106.95}, "sites": [["Rb", "2a", 0, 0, 0], ["Rb", "4g", 0, 0.3332, 0], ["Ho", "2d", 0, 0.5, 0.5], ["Tm", "4h", 0, 0.1667, 0.5], ["O", "4i", 0.2216, 0, 0.6736], ["O", "8j", 0.226, 0.3319, 0.6737]], "relaxed_in": "r²SCAN", "starting_structure": "a calculated one from the Alexandria database"}, "values": {"filled_shells": {"Rb 4p": {"electrons_per_atom": 5.9, "centre_eV": -10.03, "lower_mark_eV": -10.9, "upper_mark_eV": -9.6}, "Ho 5d": {"electrons_per_atom": 1.3, "centre_eV": -1.68, "lower_mark_eV": -2.7, "upper_mark_eV": -0.8}, "Tm 5d": {"electrons_per_atom": 1.3, "centre_eV": -1.67, "lower_mark_eV": -2.7, "upper_mark_eV": -0.8}, "O 2p": {"electrons_per_atom": 5.1, "centre_eV": -1.12, "lower_mark_eV": -2.2, "upper_mark_eV": -0.2}}, "shares_within_0.3_eV_of_the_valence_band_top_percent": {"O 2p": 95, "Tm 5d": 1, "the rest": 4}, "shares_within_0.3_eV_of_the_conduction_band_bottom_percent": {"Tm 5d": 27, "Ho 5d": 17, "O 2p": 4, "the rest": 52}, "shares_of_the_highest_filled_state_percent": {"O 2p": 98, "the rest": 2}, "shares_of_the_lowest_empty_state_percent": {"Tm 5d": 28, "Ho 5d": 17, "O 2p": 4, "the rest": 51}}, "ground_state": {"method": "r²SCAN", "program": "our DFT code", "energy_above_hull_meV_per_atom": 1, "magnetic_order_without_4f_moments": "none"}, "notes_on_the_results": {"notes": ["The highest energy at which Rb 4p holds most of the states is −9.34 eV, and the next band begins 6.40 eV above that.", "The rest of the states lies in shells that aren't named, such as most elements' outer s, or in no orbital, as between the atoms. At the conduction-band bottom it is so large that the named shells are a poor description. Most metals' empty p shells aren't projected on, so their neighbours' counts and shares take in part of that weight."]}, "run_times": {"this_property": ["Our DFT code, r²SCAN single point with density of states (12 atoms, 100 k-points, 1,089-point k-mesh for the density of states): 34 s on 16 vCPUs (Intel Xeon)."]}}